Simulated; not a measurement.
{"formula": "Y2Pd6Si", "space_group": "Fm-3m", "property": "relaxed structure and formation energy", "method": {"name": "r²SCAN", "program": "dft", "known_error": "On alloys and other crystals with few anions or none in our tests, it missed measured formation enthalpies by 0.05 eV per atom and volumes by 1.5% on average. Its competing phases and elements may have used one too. Put on one zero, their energies agreed within 0.13 meV per atom in nine of ten, but about one magnetic run in fifty ended in another state."}, "notes": ["A learned potential took the relaxation's first steps, and DFT finished it. No distortion of lower symmetry was looked for, except any that an order of spins or orbitals brings, so the crystal may be unstable against one.", "The hull is built from a list of measured and predicted phases of these elements, in the same method. Most of those were relaxed by a learned potential and then loosely by DFT, which in a few left the potential's cell as it was.", "In our tests the cohesive energies of 22 transition metals missed by 0.4 eV per atom on average, and a compound carries its elements' errors in proportion.", "The states at the Fermi level are averaged over about 0.1 eV.", "The formation energy is relative to hcp Y (ferromagnetic in r²SCAN, unlike the real metal; the moments lower that metal by about 40 meV per Y atom), fcc Pd (ferromagnetic in r²SCAN, unlike the real metal; the moments lower that metal by about 10 meV per Pd atom) and diamond Si."], "values": {"formation_energy_eV_per_atom": -0.892, "energy_above_hull_meV_per_atom": 51, "cohesive_energy_eV_per_atom": 5.06, "band_gap_eV": 0.0, "states_at_fermi_level_per_eV_per_atom": 0.37, "unenhanced_sommerfeld_coefficient_mJ_per_K2_per_mol_of_atoms": 0.87, "density_g_per_cm3": 8.85, "volume_Å3_per_atom": 17.61, "magnetic_order": "none", "dimensions_of_bonding": 3, "is_polar": false, "nearest_neighbours_Å": {"Pd–Si": 2.32, "Y–Pd": 3.04}, "neighbours": {"Y": "12 Pd at 3.04 Å [cuboctahedron]", "Pd": "1 Si at 2.32 Å, 4 Pd at 2.80 Å and 4 Y at 3.04 Å", "Si": "6 Pd at 2.32 Å [octahedron]"}, "shortest_distances_of_other_pairs_Å": {"Y–Si": 3.72}, "lowest_mixture_of_other_formulas": [{"formula": "Y4Pd12Si", "space_group": "Im-3m", "share_of_atoms": 0.673, "formation_energy_eV_per_atom": -0.943, "structure_is_by_analogy": true}, {"formula": "Y2Pd5Si2", "space_group": "P4/mmm", "share_of_atoms": 0.253, "formation_energy_eV_per_atom": -0.974, "structure_is_from": "Alexandria"}, {"formula": "Y3Pd20Si6", "space_group": "Fm-3m", "share_of_atoms": 0.074, "formation_energy_eV_per_atom": -0.834, "structure_is_by_analogy": true}], "energy_above_that_mixture_meV_per_atom": 51}, "structure": {"cell": {"a": 8.59}, "sites": [["Y", "8c", 0.25, 0.25, 0.25], ["Pd", "24e", 0.2698, 0, 0], ["Si", "4a", 0, 0, 0]], "relaxed_in": "r²SCAN", "before_relaxation": {"source": "a calculated one from the Alexandria database", "space_group": "Fm-3m", "cell": {"a": 8.663}, "sites": [["Y", "8c", 0.25, 0.25, 0.25], ["Pd", "24e", 0.2695, 0, 0], ["Si", "4a", 0, 0, 0]]}}, "notes_on_the_results": {"notes": ["Another structure of this formula, one built by analogy with a form of Ca₂Pd₆Si, in space group R-3m, lies 29 meV per atom below the crystal. That structure has a formation energy of −0.921 eV per atom and 17.4 Å³ per atom, and is listed with 9 atoms in its primitive cell. On its own mesh of k-points, that structure's gap is zero in r²SCAN.", "The relaxed crystal is itself among the listed phases, one from Alexandria.", "No lower state came from starting with parallel spins."]}, "run_times": {"relaxation_and_ground_state": ["The learned potential PET-MAD, first guess at the structure, which DFT may not use (9 atoms): 12 s on 4 vCPUs (AMD EPYC).", "r²SCAN single point, 5 runs (9 atoms): from 4 s (4×4×4 k-mesh, spin-polarised) to 13 s (6×6×6 k-mesh, spin-polarised, light settings) on 4 vCPUs, summing to 32 s.", "r²SCAN relaxation (9 atoms, 6×6×6 k-mesh, 4 steps): 9 s on 4 vCPUs (AMD EPYC).", "r²SCAN single point with band energies (9 atoms, 7×7×7 k-mesh, bands at 68 k-points): 6 s on 4 vCPUs (AMD EPYC 9R45).", "Together these used 3.9 vCPU-minutes."]}}